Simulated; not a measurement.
{"formula": "Zr3Ir2CuZnAl2", "space_group": "Amm2", "property": "electric field gradients and quadrupole couplings", "method": {"name": "r²SCAN", "program": "dft", "known_error": "These runs use's own PAW data, which differ from the ground state's."}, "notes": ["The gradients are for atoms at rest. Vzz is the tensor's principal value of largest size. A coupling is the size of eQVzz/h, for the isotope's tabulated quadrupole moment Q (Stone, IAEA, INDC(NDS)-0833, 2021). A site's number counts its element's sites in the structure's order.", "Spin–orbit coupling is left out, which can move the gradients at and beside Ir. In our tests it moved some heavy elements' by next to nothing, and Bi's in Bi₂Se₃ by over half."], "caution": "Some of these results are doubtful; see the notes after them.", "values": {"sites": {"Zr1": {"Vzz_1e21_V_per_m2": 7.75, "asymmetry": 0.15, "isotope": "91Zr", "quadrupole_coupling_size_MHz": 33.0, "highest_NQR_line_MHz": 9.85}, "Zr2": {"Vzz_1e21_V_per_m2": 7.5, "asymmetry": 0.25, "isotope": "91Zr", "quadrupole_coupling_size_MHz": 31.9, "highest_NQR_line_MHz": 9.46}, "Ir": {"Vzz_1e21_V_per_m2": 42.4, "asymmetry": 0.07, "Vzz_axis": "along a", "isotope": "191Ir", "quadrupole_coupling_size_MHz": 837, "highest_NQR_line_MHz": 419}, "Cu": {"Vzz_1e21_V_per_m2": 3.48, "asymmetry": 0.24, "isotope": "63Cu", "quadrupole_coupling_size_MHz": 18.5, "highest_NQR_line_MHz": 9.34}, "Zn": {"Vzz_1e21_V_per_m2": 2.59, "asymmetry": 0.97, "isotope": "67Zn", "quadrupole_coupling_size_MHz": 7.65, "highest_NQR_line_MHz": 2.03}, "Al": {"Vzz_1e21_V_per_m2": 1.49, "asymmetry": 0.87, "isotope": "27Al", "quadrupole_coupling_size_MHz": 5.3, "highest_NQR_line_MHz": 1.43}}}, "structure": {"cell": {"a": 3.427, "b": 12.383, "c": 7.181}, "sites": [["Zr", "2a", 0, 0, 0], ["Zr", "4d", 0, 0.2, 0.382], ["Ir", "4e", 0.5, 0.1699, 0.0833], ["Cu", "2a", 0, 0, 0.5882], ["Zn", "2b", 0.5, 0, 0.3323], ["Al", "4e", 0.5, 0.1258, 0.7154]], "relaxed_in": "r²SCAN", "starting_structure": "a calculated one from the Open Quantum Materials Database"}, "ground_state": {"method": "r²SCAN", "program": "dft", "energy_above_hull_meV_per_atom": 27, "magnetic_order": "none"}, "notes_on_the_results": {"notes": ["By Löwdin's projections in the DFT code, Ir's d orbitals hold 8.05 electrons, and dxy + dx²−y² − (dxz + dyz)/2 − dz² is +0.03, with z along the axis of Vzz. These counts move charge from anions to cations, so they compare only between sites with like neighbours, and to about 0.03 electron. A positive imbalance makes Vzz more positive, but uneven p orbitals, which aren't counted, often outweigh it.", "The gradient at Ir is less sure than the known error says.", "At Zr1, Zr2, Cu, Zn and Al, a coarser mesh of k-points may change the gradient by up to a quarter, or by 0.04 × 10²¹ V/m² where it is small.", "Where the asymmetry is near 1, Vzz's sign and axis say little."]}, "run_times": {"this_property": ["r²SCAN single point with electric field gradients (9 atoms, 2,880 k-points): 5.7 min on 4 vCPUs (Intel Xeon).", "r²SCAN single point with electric field gradients on a coarser k-mesh as a check (9 atoms, 1,260 k-points): 74 s on 4 vCPUs (Intel Xeon).", "r²SCAN single point (9 atoms, 600 k-points): 47 s on 4 vCPUs (AMD EPYC).", "Together these used 31 vCPU-minutes."]}}